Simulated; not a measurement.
{"material": "amorphous SiO₂/largely crystalline HfO₂ with an oxide layer of 75% Pm and 25% Ce", "family": "dipole layers between amorphous silica and largely crystalline hafnia", "design": {"dopant": "Ce", "codopant": "Pm", "share": 75}, "added_cations_1e14_per_cm2": {"Ce": 1.81, "Pm": 5.44}, "method": "Learned potentials made this structure. NEP89 quenched the two films, and PET-MAD relaxed them, and then, with every mass set to 25 u, melted the middle of the stack at 5000 K, held it at 3200 K for 4.5 ps, cooled it to 1400 K in 9 ps and then to 100 K, and relaxed it. r²SCAN in our DFT code at 500 eV (PAW, Γ point, dipole correction) then relaxed it for up to 12 steps, towards 0.12 eV/Å. Atoms tagged 0 stayed where the potentials put them, and those tagged 2 moved as one body. The undoped stacks' and crystalline oxides' values were calculated beforehand in our DFT code, with the same PAW files. A threshold shift is the vacuum step of a blank, which is the same stack with a layer of HfO₂, less this stack's. The learned potential is poor for open 4f shells, so it melted La in place of Pm, and only the DFT relaxation tells the two apart. There Pm is trivalent, with its 4f electrons held in the core, so their levels are left out of the gap.", "check_against_measurements": "This method missed its check: for six elements, differences between mean shifts were 0.32 V off, where 0.25 was allowed and predicting no change gives 0.44. That supports a large change's direction, and not its size. The other quantities are unchecked. No measured shift was compared for Ce. No measured shift was compared for Pm.", "limits": "There is no silicon channel, gate metal or fixed charge, and the layer was put at the interface by hand. The potentials have no explicit long-range electrostatics. PET-MAD's energies favour large dipoles more than r²SCAN's do, so it probably exaggerates differences between layers. The slab's free faces can set its gap. The melt's height is fixed by an assumed volume for each oxide, which the added thickness mostly repeats.", "note": "This is one small glass. Its step scatters from glass to glass by 0.6 to 1.2 V, depending on the layer, so only the mean of many is a prediction. A state's shares are as our DFT code divides it among the atoms, and another division would give other shares.", "caution": "Some of these results are doubtful; see the notes after them.", "zero_of_the_shifts": "The blank only adds HfO₂ to HfO₂, which should shift nothing, yet its vacuum step lies 0.26 ± 0.05 V from that of the stack with no layer, for an unknown cause. So the zero of these shifts is unsure by about that much, and those from the blank were mostly more negative than the measured ones.", "threshold_shift_of_all_cells_V": {"mean": -0.546, "standard_error": 0.064, "cells": 127, "mean_from_the_stack_with_no_layer": -0.279}, "r2SCAN": {"vacuum_step_hafnia_less_silica_eV": -1.009, "slab_gap_eV": 1.324, "highest_filled_state_shares": {"O": 0.94, "Si": 0.0, "Hf": 0.03, "Pm": 0.02, "Ce": 0.02}, "lowest_empty_state_shares": {"O": 0.04, "Si": 0.0, "Hf": 0.0, "Pm": 0.0, "Ce": 0.96}, "threshold_shift_V": -0.935, "largest_force_left_eV_per_angstrom": 1.008, "dopants": {"Ce": {"effective_coordination_number": 4.46, "oxygen_bond_angstrom": 2.243, "share_of_its_oxygens_on_Si": 0.36, "share_of_its_oxygens_on_Hf": 0.55}, "Pm": {"effective_coordination_number": 5.35, "oxygen_bond_angstrom": 2.346, "share_of_its_oxygens_on_Si": 0.52, "share_of_its_oxygens_on_Hf": 0.52}}, "Si_O_Si_bridges": 41, "oxygens_on_one_Si": 14, "O_O_bonds": 0}, "structure_from_the_learned_potentials": {"cell_angstrom": [10.5, 10.5, 30.0], "elements": "O O O O O Si Si O Si Si Si Si O O O O O O Si O O O Si O Si Si O Si Si O O O O O O Si O O O O Si O O O O Si Si Si O O O Si Si Si O O O O O O O Si O O O Si O O Si Si O O Hf Hf O Hf Hf O Hf O O O O O Hf O O O O Hf O O Hf Hf Hf Hf Hf O Hf O O Hf Hf O O O O O O O O Hf O O Hf O Hf O O O O O Hf O O Hf O O O O O Hf O O O O Hf O Hf O O O Hf O O O O O O O O Pm O Pm Pm Pm Ce O Pm O Ce O O Pm O", "tags": "111000101010110100111100010011000101110011101011010100111101110001110000212121122211121111122121111122212111222222222221211111122122211121121222111111111111111111111", "positions_angstrom": [[7.326, 0.589, 10.037], [0.923, 8.34, 9.576], [8.234, 2.551, 14.577], [3.056, 2.138, 5.568], [9.836, 2.84, 7.86], [6.588, 8.017, 8.817], [0.038, 8.442, 10.949], [6.633, 6.939, 7.613], [2.537, 8.207, 9.503], [5.746, 5.693, 7.125], [6.942, 5.735, 13.673], [9.728, 3.36, 6.306], [9.419, 9.585, 10.683], [4.93, 3.374, 16.307], [7.892, 8.933, 8.663], [2.027, 2.2, 12.214], [4.562, 0.267, 6.735], [6.863, 2.815, 7.801], [6.41, 7.542, 11.717], [0.164, 4.028, 11.445], [5.353, 8.736, 11.691], [6.671, 7.125, 10.156], [1.737, 2.535, 6.401], [1.404, 1.349, 7.478], [3.181, 6.99, 6.981], [2.462, 8.457, 12.483], [0.522, 5.616, 8.81], [4.098, 9.515, 7.602], [8.559, 1.68, 13.257], [1.433, 3.807, 14.197], [2.936, 9.624, 8.753], [5.341, 8.984, 8.491], [10.031, 4.957, 6.431], [9.988, 1.764, 12.517], [1.696, 6.51, 6.58], [0.565, 2.456, 11.522], [3.381, 9.679, 13.018], [2.385, 7.227, 13.572], [3.284, 7.019, 8.615], [5.412, 4.876, 8.486], [2.474, 2.64, 13.736], [0.48, 1.804, 10.0], [5.903, 6.21, 12.49], [1.871, 3.975, 7.17], [3.997, 3.273, 13.756], [6.883, 3.196, 6.206], [2.796, 6.768, 15.147], [4.71, 4.167, 14.919], [3.531, 8.483, 6.479], [1.451, 6.207, 15.822], [0.426, 2.668, 5.446], [4.982, 9.942, 12.712], [5.512, 3.273, 8.601], [0.095, 1.511, 8.433], [3.475, 8.043, 15.874], [10.06, 6.949, 11.333], [2.99, 7.923, 11.034], [0.947, 8.976, 12.205], [6.562, 4.777, 6.076], [5.223, 0.772, 11.787], [7.627, 9.144, 16.085], [8.529, 10.164, 9.468], [9.449, 0.382, 8.335], [4.343, 6.039, 6.401], [8.344, 2.953, 5.598], [6.424, 1.539, 11.018], [5.742, 2.726, 10.108], [7.758, 8.065, 12.378], [0.892, 5.282, 7.271], [4.426, 1.811, 6.359], [4.299, 2.592, 7.782], [5.72, 2.302, 5.511], [7.34, 1.819, 24.124], [0.09, 3.362, 20.408], [2.087, 0.676, 24.544], [0.404, 8.343, 20.246], [3.839, 1.826, 24.124], [5.486, 9.397, 20.899], [7.496, 8.811, 20.346], [2.084, 5.93, 24.552], [0.336, 3.079, 22.545], [9.087, 8.369, 24.493], [6.193, 4.231, 20.334], [9.061, 4.586, 20.975], [2.078, 5.531, 19.347], [5.591, 0.676, 24.547], [4.093, 5.766, 19.586], [9.651, 4.791, 15.917], [6.253, 4.495, 14.476], [6.922, 2.261, 20.191], [9.255, 9.663, 20.941], [0.334, 5.605, 22.737], [3.834, 7.08, 24.122], [2.878, 1.121, 20.466], [9.087, 9.737, 23.015], [4.968, 4.311, 18.316], [7.68, 5.678, 20.024], [4.987, 1.497, 20.301], [9.94, 0.867, 18.529], [8.737, 1.772, 17.162], [9.084, 5.928, 24.554], [0.336, 1.822, 24.125], [5.588, 9.74, 23.019], [2.982, 4.173, 18.008], [5.586, 5.932, 24.551], [1.045, 1.662, 19.878], [10.41, 9.43, 18.553], [1.901, 4.279, 20.908], [7.339, 0.354, 22.726], [5.586, 3.118, 24.499], [9.088, 3.114, 24.507], [2.086, 9.743, 23.015], [2.083, 8.371, 24.487], [0.336, 8.331, 22.534], [7.337, 7.076, 24.124], [0.336, 0.358, 22.729], [9.086, 4.486, 23.032], [7.346, 3.077, 22.546], [5.583, 8.372, 24.493], [5.749, 5.807, 17.353], [3.837, 8.332, 22.535], [0.43, 4.307, 18.702], [5.232, 10.274, 18.945], [6.272, 7.001, 20.543], [3.3, 0.598, 18.667], [8.214, 8.654, 14.224], [5.096, 10.251, 16.91], [7.341, 8.326, 22.537], [3.836, 5.604, 22.738], [7.19, 0.302, 19.438], [3.84, 0.358, 22.731], [5.587, 4.492, 23.029], [2.088, 3.117, 24.499], [6.495, 2.829, 18.29], [8.987, 2.139, 19.94], [0.854, 7.021, 18.668], [0.335, 7.078, 24.121], [0.89, 1.244, 17.238], [4.229, 7.581, 20.514], [9.085, 0.671, 24.545], [6.729, 8.548, 18.463], [7.339, 5.604, 22.738], [2.084, 4.49, 23.028], [3.838, 3.079, 22.542], [5.807, 9.91, 14.073], [2.093, 9.855, 20.896], [7.441, 2.128, 12.123], [8.42, 0.152, 13.811], [9.826, 7.715, 14.774], [8.344, 5.293, 13.044], [8.218, 5.348, 18.146], [0.037, 5.656, 13.637], [8.978, 7.322, 20.035], [9.324, 5.223, 10.125], [1.254, 3.443, 16.559], [2.657, 10.341, 16.51], [5.707, 7.872, 16.728], [4.133, 8.518, 18.79], [6.868, 0.772, 15.782], [2.447, 1.545, 14.939], [7.943, 3.796, 16.562], [7.016, 6.949, 14.788], [3.905, 5.578, 15.057], [9.792, 6.997, 17.087], [2.18, 7.172, 20.69]]}, "structure_after_r2SCAN": {"cell_angstrom": [10.5, 10.5, 30.0], "elements": "O O O O O Si Si O Si Si Si Si O O O O O O Si O O O Si O Si Si O Si Si O O O O O O Si O O O O Si O O O O Si Si Si O O O Si Si Si O O O O O O O Si O O O Si O O Si Si O O Hf Hf O Hf Hf O Hf O O O O O Hf O O O O Hf O O Hf Hf Hf Hf Hf O Hf O O Hf Hf O O O O O O O O Hf O O Hf O Hf O O O O O Hf O O Hf O O O O O Hf O O O O Hf O Hf O O O Hf O O O O O O O O Pm O Pm Pm Pm Ce O Pm O Ce O O Pm O", "tags": "111000101010110100111100010011000101110011101011010100111101110001110000212121122211121111122121111122212111222222222221211111122122211121121222111111111111111111111", "positions_angstrom": [[7.304, 0.598, 10.013], [0.928, 8.384, 9.511], [8.227, 2.655, 14.476], [3.056, 2.138, 5.568], [9.836, 2.84, 7.86], [6.588, 8.017, 8.817], [0.13, 8.603, 10.913], [6.633, 6.939, 7.613], [2.54, 8.213, 9.479], [5.746, 5.693, 7.125], [7.088, 5.833, 13.587], [9.728, 3.36, 6.306], [9.429, 9.652, 10.663], [4.257, 4.145, 16.239], [7.892, 8.933, 8.663], [2.157, 2.529, 12.062], [4.562, 0.267, 6.735], [6.863, 2.815, 7.801], [6.383, 7.554, 11.626], [0.168, 4.178, 11.365], [5.421, 8.834, 11.544], [6.6, 7.039, 10.095], [1.737, 2.535, 6.401], [1.404, 1.349, 7.478], [3.181, 6.99, 6.981], [2.507, 8.675, 12.403], [0.522, 5.616, 8.81], [4.098, 9.515, 7.602], [8.639, 1.89, 13.116], [1.639, 4.25, 14.033], [2.936, 9.624, 8.753], [5.341, 8.984, 8.491], [10.031, 4.957, 6.431], [10.154, 1.948, 12.559], [1.696, 6.51, 6.58], [0.64, 2.624, 11.449], [3.548, 9.776, 12.983], [2.232, 7.476, 13.489], [3.284, 7.019, 8.615], [5.412, 4.876, 8.486], [2.633, 3.049, 13.548], [0.502, 1.854, 9.988], [5.917, 6.29, 12.512], [1.871, 3.975, 7.17], [4.11, 3.795, 13.534], [6.883, 3.196, 6.206], [2.83, 7.206, 15.029], [4.674, 4.701, 14.767], [3.531, 8.483, 6.479], [1.706, 6.495, 15.954], [0.426, 2.668, 5.446], [5.158, 9.929, 12.728], [5.512, 3.273, 8.601], [0.095, 1.511, 8.433], [3.39, 8.606, 15.622], [10.253, 7.106, 11.383], [3.01, 7.991, 11.014], [1.08, 9.342, 12.025], [6.562, 4.777, 6.076], [5.532, 0.863, 12.042], [8.137, 9.206, 15.841], [8.512, 10.186, 9.454], [9.449, 0.382, 8.335], [4.343, 6.039, 6.401], [8.344, 2.953, 5.598], [6.527, 1.63, 11.012], [5.698, 2.715, 10.111], [7.808, 8.068, 12.106], [0.892, 5.282, 7.271], [4.426, 1.811, 6.359], [4.299, 2.592, 7.782], [5.72, 2.302, 5.511], [7.055, 2.756, 23.568], [-0.192, 4.278, 19.865], [1.802, 1.613, 23.988], [0.072, 9.004, 19.778], [3.554, 2.763, 23.568], [5.173, 10.354, 20.334], [7.197, 9.721, 19.831], [1.799, 6.867, 23.996], [0.051, 4.016, 21.989], [8.802, 9.306, 23.937], [5.823, 5.157, 20.013], [8.685, 5.437, 20.375], [1.846, 6.353, 18.813], [5.306, 1.613, 23.991], [3.797, 6.818, 18.871], [9.778, 5.15, 15.498], [6.338, 4.734, 14.595], [6.828, 3.159, 19.906], [9.025, 10.576, 20.322], [0.049, 6.542, 22.181], [3.55, 8.017, 23.566], [2.797, 2.097, 20.018], [8.802, 10.674, 22.459], [4.732, 5.014, 18.167], [7.336, 6.572, 19.379], [4.85, 2.549, 19.761], [10.029, 1.512, 18.385], [8.6, 2.102, 17.044], [8.8, 6.865, 23.998], [0.051, 2.759, 23.569], [5.303, 10.678, 22.463], [2.83, 4.456, 18.336], [5.302, 6.869, 23.995], [0.922, 2.601, 19.547], [10.606, 10.142, 18.157], [1.516, 5.332, 20.433], [7.054, 1.291, 22.17], [5.301, 4.055, 23.943], [8.803, 4.051, 23.951], [1.801, 10.68, 22.459], [1.798, 9.308, 23.931], [0.051, 9.268, 21.978], [7.052, 8.014, 23.568], [0.051, 1.295, 22.173], [8.801, 5.424, 22.476], [7.061, 4.014, 21.99], [5.298, 9.309, 23.937], [5.686, 6.568, 17.24], [3.552, 9.269, 21.979], [0.23, 4.912, 18.041], [5.082, 11.296, 18.355], [5.941, 7.959, 19.893], [3.179, 1.586, 18.182], [8.354, 8.816, 13.86], [5.086, 11.221, 16.347], [7.056, 9.263, 21.981], [3.551, 6.541, 22.182], [6.952, 1.245, 19.103], [3.555, 1.295, 22.175], [5.302, 5.429, 22.473], [1.804, 4.054, 23.943], [6.554, 3.868, 17.988], [8.842, 2.906, 19.591], [0.282, 7.549, 18.38], [0.05, 8.016, 23.565], [0.802, 1.892, 16.904], [3.907, 8.619, 19.884], [8.8, 1.608, 23.989], [6.532, 9.62, 17.876], [7.054, 6.541, 22.182], [1.799, 5.427, 22.472], [3.554, 4.016, 21.986], [6.016, 9.573, 14.046], [2.001, 10.818, 20.393], [7.662, 2.381, 11.875], [8.378, 0.32, 13.516], [10.033, 7.913, 14.233], [8.395, 5.325, 12.801], [8.175, 6.133, 17.607], [0.112, 5.808, 13.396], [8.58, 8.176, 19.634], [9.36, 5.448, 10.197], [1.664, 3.918, 16.388], [2.586, 10.874, 16.344], [5.622, 8.396, 16.293], [3.874, 9.568, 18.137], [7.317, 0.818, 15.702], [2.592, 1.952, 14.726], [8.197, 4.184, 16.417], [7.348, 7.072, 14.634], [4.166, 6.287, 14.746], [9.676, 7.383, 16.499], [1.94, 8.096, 20.094]]}, "notes_on_the_results": {"known_limit": "Where our DFT code holds a lanthanide's 4f shell in the core, it uses pslibrary's PAW files with an added f projector. That projector was set by agreement with VASP, so a repeat in VASP isn't wholly independent. "}, "run_times": ["melt and quench of 2 cells with the learned potential PET-MAD, 64 runs (165 atoms): 2,588 to 6,067 s each on 4 vCPUs (AMD EPYC, Intel Xeon).", "r²SCAN relaxation in our DFT code, 128 runs (165 atoms): 529 to 2,604 s each on 16 vCPUs (AMD EPYC, Intel Xeon).", "HSE06 single point in our DFT code, 4 runs (165 atoms): 817 to 1,322 s each on 16 vCPUs (AMD EPYC, Intel Xeon)."]}